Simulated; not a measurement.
{"material": "amorphous SiO₂/largely crystalline HfO₂ with an oxide layer of 75% Lu and 25% Sc", "family": "dipole layers between amorphous silica and largely crystalline hafnia", "design": {"dopant": "Sc", "codopant": "Lu", "share": 75}, "added_cations_1e14_per_cm2": {"Lu": 5.44, "Sc": 1.81}, "method": "Learned potentials made this structure. NEP89 quenched the two films, and PET-MAD relaxed them, and then, with every mass set to 25 u, melted the middle of the stack at 5000 K, held it at 3200 K for 4.5 ps, cooled it to 1400 K in 9 ps and then to 100 K, and relaxed it. r²SCAN at 500 eV (PAW, Γ point, dipole correction) then relaxed it for up to 12 steps, towards 0.12 eV/Å. Atoms tagged 0 stayed where the potentials put them, and those tagged 2 moved as one body. The undoped stacks' and crystalline oxides' values were calculated beforehand in the DFT code, with the same PAW files. A threshold shift is the vacuum step of a blank, which is the same stack with a layer of HfO₂, less this stack's.", "check_against_measurements": "This method missed its check: for six elements, differences between mean shifts were 0.32 V off, where 0.25 was allowed and predicting no change gives 0.44. That supports a large change's direction, and not its size. The other quantities are unchecked. No measured shift was compared for Lu. Measured with Sc alone, in other stacks: −0.05 V for a whole film of its oxide, with fixed charge taken out (Adachi et al., ECS Transactions 11(4), 157, 2007).", "limits": "There is no silicon channel, gate metal or fixed charge, and the layer was put at the interface by hand. The potentials have no explicit long-range electrostatics. PET-MAD's energies favour large dipoles more than r²SCAN's do, so it probably exaggerates differences between layers. The slab's free faces can set its gap. The melt's height is fixed by an assumed volume for each oxide, which the added thickness mostly repeats.", "note": "This is one small glass. Its step scatters from glass to glass by 0.6 to 1.2 V, depending on the layer, so only the mean of many is a prediction. A state's shares are as the DFT code divides it among the atoms, and another division would give other shares.", "zero_of_the_shifts": "The blank only adds HfO₂ to HfO₂, which should shift nothing, yet its vacuum step lies 0.26 ± 0.05 V from that of the stack with no layer, for an unknown cause. So the zero of these shifts is unsure by about that much, and those from the blank were mostly more negative than the measured ones. This layer's mean shift is negative from the blank and positive from the stack with no layer, so the calculation doesn't show which way it moves a threshold.", "threshold_shift_of_all_cells_V": {"mean": -0.256, "standard_error": 0.078, "cells": 124, "mean_from_the_stack_with_no_layer": 0.012}, "r2SCAN": {"vacuum_step_hafnia_less_silica_eV": 0.587, "slab_gap_eV": 2.865, "highest_filled_state_shares": {"O": 0.84, "Si": 0.0, "Hf": 0.01, "Sc": 0.0, "Lu": 0.15}, "lowest_empty_state_shares": {"O": 0.65, "Si": 0.34, "Hf": 0.0, "Sc": 0.0, "Lu": 0.0}, "threshold_shift_V": -2.377, "largest_force_left_eV_per_angstrom": 0.7, "dopants": {"Lu": {"effective_coordination_number": 4.64, "oxygen_bond_angstrom": 2.176, "share_of_its_oxygens_on_Si": 0.2, "share_of_its_oxygens_on_Hf": 0.72}, "Sc": {"effective_coordination_number": 4.33, "oxygen_bond_angstrom": 2.039, "share_of_its_oxygens_on_Si": 0.38, "share_of_its_oxygens_on_Hf": 0.38}}, "Si_O_Si_bridges": 43, "oxygens_on_one_Si": 9, "O_O_bonds": 0}, "structure_from_the_learned_potentials": {"cell_angstrom": [10.5, 10.5, 29.0], "elements": "O O Si O Si O Si O O O O Si O Si O O Si O O O O O O Si O O O O Si O O O Si Si Si O O Si O O Si O Si O O Si Si O O Si O Si Si O Si Si O O O O O O O O O O O Si O O Si Si Hf O O Hf O Hf Hf O O O O O O Hf O Hf O O O O O Hf Hf O Hf Hf O O Hf Hf O O Hf Hf Hf O O Hf O Hf O O O O O O Hf Hf O O O Hf O Hf O O O O O O O O O O O O Hf O O O Hf Hf O Sc Sc O Lu O Lu Lu O O O Lu O O O O Lu Lu O O", "tags": "11100011000100101010111111001111011110100100110001010000101110011011010122222211221222221121222212211121121121211122221212121121112111112112112111111111111111111111", "positions_angstrom": [[4.787, 2.969, 9.354], [3.331, 6.032, 9.712], [9.47, 4.459, 12.228], [10.055, 2.446, 8.989], [4.059, 4.326, 6.039], [10.076, 6.903, 7.83], [2.46, 7.055, 10.744], [7.857, 1.062, 12.304], [9.13, 8.247, 5.952], [6.52, 6.773, 7.794], [8.006, 0.011, 5.884], [4.516, 9.326, 10.581], [5.602, 4.932, 5.973], [1.937, 6.441, 5.731], [1.174, 7.328, 9.744], [5.473, 0.71, 6.621], [5.595, 8.113, 13.057], [7.048, 4.171, 8.026], [6.58, 7.03, 12.298], [9.766, 10.467, 7.737], [9.069, 0.31, 10.18], [5.359, 8.347, 9.595], [4.209, 0.384, 10.105], [3.624, 1.751, 9.417], [6.279, 5.219, 10.318], [10.162, 5.072, 13.564], [3.003, 5.303, 5.193], [2.064, 6.485, 7.356], [9.282, 0.362, 11.815], [6.495, 6.204, 18.192], [1.266, 4.423, 8.932], [4.212, 7.445, 13.527], [3.913, 1.186, 6.465], [7.299, 6.31, 11.053], [6.269, 3.782, 9.496], [5.274, 9.358, 11.994], [2.005, 6.297, 12.017], [9.46, 9.825, 6.247], [7.076, 2.781, 10.483], [7.665, 1.368, 8.078], [1.809, 9.397, 5.988], [7.796, 7.463, 9.971], [6.841, 5.403, 6.97], [6.835, 9.361, 7.997], [9.381, 9.567, 12.748], [0.753, 3.14, 9.878], [6.793, 7.977, 8.852], [0.389, 10.054, 5.463], [3.007, 0.001, 5.756], [4.104, 2.551, 13.598], [3.948, 2.685, 5.747], [2.612, 5.185, 8.589], [1.074, 7.456, 8.191], [0.328, 6.162, 5.426], [9.141, 1.09, 8.753], [9.542, 6.713, 6.304], [4.465, 1.988, 15.096], [3.537, 4.511, 7.52], [2.197, 2.333, 10.038], [3.319, 3.915, 14.003], [8.71, 5.634, 11.412], [3.166, 1.264, 7.911], [1.465, 8.93, 7.551], [2.921, 1.67, 12.832], [3.12, 8.523, 10.812], [2.218, 7.992, 5.226], [0.245, 1.156, 11.952], [7.111, 2.477, 12.101], [8.254, 5.712, 6.191], [0.094, 3.78, 11.219], [6.946, 0.243, 7.127], [1.355, 1.185, 13.195], [9.925, 8.826, 23.37], [2.921, 2.329, 21.801], [8.17, 4.733, 23.796], [8.174, 0.919, 22.281], [9.919, 2.331, 21.798], [4.672, 0.919, 22.284], [4.715, 5.065, 18.34], [8.186, 1.051, 20.171], [2.921, 7.577, 21.785], [1.173, 9.971, 23.802], [8.001, 8.826, 19.699], [8.176, 9.975, 23.802], [9.923, 5.05, 21.982], [6.424, 8.828, 23.374], [6.422, 10.304, 21.992], [1.174, 6.164, 22.264], [4.753, 3.655, 19.808], [6.606, 3.717, 17.983], [4.67, 9.974, 23.807], [10.179, 9.362, 18.463], [9.928, 7.577, 21.782], [2.923, 3.582, 23.383], [6.422, 3.586, 23.378], [8.171, 2.289, 23.754], [3.099, 2.358, 19.621], [9.921, 3.583, 23.38], [9.924, 10.304, 21.986], [1.458, 7.548, 14.726], [2.905, 3.098, 16.29], [8.313, 4.879, 18.436], [4.674, 2.287, 23.758], [1.574, 4.636, 15.991], [6.432, 7.536, 19.671], [1.173, 0.918, 22.28], [9.866, 2.406, 19.699], [1.156, 6.828, 19.914], [1.173, 7.528, 23.74], [9.788, 7.682, 19.518], [1.173, 4.727, 23.798], [9.829, 2.047, 15.934], [9.015, 3.924, 16.54], [2.405, 9.522, 18.92], [6.423, 5.05, 21.976], [8.176, 7.535, 23.736], [6.418, 2.33, 21.798], [2.925, 5.047, 21.984], [3.078, 7.807, 19.609], [8.174, 6.168, 22.262], [9.633, 6.489, 17.856], [4.674, 4.731, 23.798], [8.257, 6.304, 20.117], [2.922, 8.826, 23.372], [1.21, 1.531, 20.038], [8.195, 10.369, 18.386], [1.168, 2.284, 23.755], [4.533, 4.24, 16.554], [10.318, 10.27, 15.871], [7.072, 9.39, 17.057], [6.425, 7.58, 21.784], [6.469, 1.048, 18.188], [1.245, 1.84, 16.886], [4.938, 8.773, 19.256], [8.112, 3.564, 19.954], [7.009, 4.92, 14.997], [4.676, 7.534, 23.736], [4.691, 6.389, 20.184], [6.409, 2.414, 19.647], [2.923, 10.302, 21.989], [4.661, 1.097, 20.158], [2.663, 3.948, 18.39], [4.673, 6.166, 22.263], [1.268, 10.386, 17.397], [7.995, 1.372, 15.457], [7.71, 9.632, 15.227], [10.454, 8.886, 14.331], [6.153, 8.945, 14.313], [1.869, 5.537, 13.972], [9.458, 1.449, 17.947], [4.665, 10.353, 17.88], [3.051, 8.888, 14.522], [5.591, 2.589, 12.769], [1.596, 10.13, 13.63], [10.318, 4.164, 18.947], [6.481, 3.178, 15.885], [3.191, 6.553, 18.058], [3.567, 1.645, 17.802], [0.639, 2.122, 14.317], [8.836, 7.922, 15.004], [1.216, 5.459, 17.923], [8.788, 5.772, 15.194], [8.233, 3.501, 12.714], [2.957, 9.78, 16.419]]}, "structure_after_r2SCAN": {"cell_angstrom": [10.5, 10.5, 29.0], "elements": "O O Si O Si O Si O O O O Si O Si O O Si O O O O O O Si O O O O Si O O O Si Si Si O O Si O O Si O Si O O Si Si O O Si O Si Si O Si Si O O O O O O O O O O O Si O O Si Si Hf O O Hf O Hf Hf O O O O O O Hf O Hf O O O O O Hf Hf O Hf Hf O O Hf Hf O O Hf Hf Hf O O Hf O Hf O O O O O O Hf Hf O O O Hf O Hf O O O O O O O O O O O O Hf O O O Hf Hf O Sc Sc O Lu O Lu Lu O O O Lu O O O O Lu Lu O O", "tags": "11100011000100101010111111001111011110100100110001010000101110011011010122222211221222221121222212211121121121211122221212121121112111112112112111111111111111111111", "positions_angstrom": [[4.903, 2.942, 9.381], [3.379, 6.081, 9.616], [9.72, 4.568, 12.24], [10.055, 2.446, 8.989], [4.059, 4.326, 6.039], [10.076, 6.903, 7.83], [2.525, 7.077, 10.679], [8.188, 1.132, 12.258], [9.13, 8.247, 5.952], [6.52, 6.773, 7.794], [8.006, 0.011, 5.884], [4.538, 9.345, 10.6], [5.602, 4.932, 5.973], [1.937, 6.441, 5.731], [1.177, 7.291, 9.746], [5.473, 0.71, 6.621], [5.905, 8.069, 13.029], [7.048, 4.171, 8.026], [6.842, 7.077, 12.188], [9.766, 10.467, 7.737], [9.166, 0.249, 10.146], [5.437, 8.351, 9.686], [4.291, 0.388, 10.078], [3.687, 1.769, 9.411], [6.425, 5.199, 10.339], [10.496, 5.203, 13.468], [3.003, 5.303, 5.193], [2.064, 6.485, 7.356], [9.573, 0.398, 11.746], [7.372, 6.127, 17.947], [1.235, 4.451, 8.868], [4.603, 7.332, 13.628], [3.913, 1.186, 6.465], [7.52, 6.288, 10.964], [6.378, 3.766, 9.51], [5.199, 9.301, 12.076], [2.287, 6.307, 12.005], [9.46, 9.825, 6.247], [7.324, 2.794, 10.396], [7.665, 1.368, 8.078], [1.809, 9.397, 5.988], [7.906, 7.447, 9.852], [6.841, 5.403, 6.97], [6.835, 9.361, 7.997], [9.716, 9.73, 12.829], [0.785, 3.146, 9.834], [6.793, 7.977, 8.852], [0.389, 10.054, 5.463], [3.007, 0.001, 5.756], [4.394, 2.476, 13.289], [3.948, 2.685, 5.747], [2.6, 5.184, 8.571], [1.074, 7.456, 8.191], [0.328, 6.162, 5.426], [9.141, 1.09, 8.753], [9.542, 6.713, 6.304], [4.359, 1.558, 14.633], [3.537, 4.511, 7.52], [2.26, 2.411, 9.905], [3.96, 3.925, 13.841], [8.942, 5.66, 11.3], [3.166, 1.264, 7.911], [1.465, 8.93, 7.551], [3.211, 1.909, 12.286], [3.119, 8.576, 10.678], [2.218, 7.992, 5.226], [0.557, 1.16, 11.649], [7.432, 2.52, 12.014], [8.254, 5.712, 6.191], [0.232, 3.792, 11.192], [6.946, 0.243, 7.127], [1.754, 1.279, 12.814], [10.829, 8.709, 23.121], [3.825, 2.212, 21.552], [9.074, 4.616, 23.548], [9.078, 0.802, 22.033], [10.823, 2.214, 21.55], [5.576, 0.802, 22.036], [5.603, 4.934, 18.059], [9.072, 0.945, 19.922], [3.826, 7.46, 21.536], [2.077, 9.854, 23.553], [8.862, 8.732, 19.347], [9.08, 9.858, 23.554], [10.827, 4.932, 21.733], [7.328, 8.71, 23.125], [7.326, 10.186, 21.744], [2.079, 6.047, 22.016], [5.643, 3.564, 19.555], [7.501, 3.675, 17.809], [5.574, 9.857, 23.559], [11.1, 9.354, 18.297], [10.832, 7.46, 21.533], [3.828, 3.465, 23.134], [7.326, 3.468, 23.129], [9.075, 2.172, 23.505], [3.984, 2.298, 19.393], [10.825, 3.466, 23.132], [10.828, 10.186, 21.737], [2.177, 7.85, 14.63], [3.624, 3.062, 16.016], [9.193, 4.802, 18.272], [5.578, 2.17, 23.509], [2.445, 4.778, 15.783], [7.314, 7.423, 19.431], [2.077, 0.801, 22.032], [10.726, 2.32, 19.466], [2.043, 6.753, 19.653], [2.077, 7.411, 23.492], [10.68, 7.656, 19.27], [2.077, 4.61, 23.549], [10.591, 1.981, 15.713], [9.744, 3.86, 16.326], [3.322, 9.428, 18.783], [7.327, 4.933, 21.728], [9.08, 7.418, 23.487], [7.322, 2.212, 21.549], [3.829, 4.93, 21.735], [3.991, 7.694, 19.373], [9.078, 6.05, 22.014], [10.502, 6.446, 17.596], [5.578, 4.614, 23.55], [9.16, 6.236, 19.878], [3.827, 8.708, 23.124], [2.082, 1.393, 19.681], [9.022, 10.302, 18.068], [2.073, 2.167, 23.506], [5.448, 3.898, 16.313], [11.224, 10.39, 15.792], [7.804, 9.418, 16.748], [7.329, 7.463, 21.535], [7.317, 0.991, 17.98], [1.985, 2.001, 16.622], [5.832, 8.664, 19.048], [9.008, 3.486, 19.772], [7.803, 5.276, 15.041], [5.58, 7.417, 23.487], [5.588, 6.253, 19.932], [7.304, 2.335, 19.43], [3.827, 10.185, 21.74], [5.543, 1.014, 19.903], [3.556, 3.897, 18.169], [5.577, 6.049, 22.014], [2.188, 10.547, 17.404], [8.728, 1.335, 15.226], [8.249, 9.684, 14.855], [11.144, 9.052, 14.275], [6.477, 9.009, 14.185], [2.947, 5.931, 13.968], [10.272, 1.403, 17.734], [5.51, 10.269, 17.731], [3.76, 9.328, 14.373], [5.923, 2.523, 12.63], [2.139, 10.268, 13.276], [11.186, 4.079, 18.702], [7.548, 3.377, 15.668], [4.119, 6.464, 17.797], [4.19, 1.454, 17.617], [1.107, 2.19, 13.968], [9.512, 8.109, 14.905], [2.106, 5.417, 17.764], [9.636, 6.011, 15.234], [8.448, 3.596, 12.694], [3.692, 9.806, 16.318]]}, "run_times": ["melt and quench of 2 cells with the learned potential PET-MAD, 64 runs (164 atoms): 2,024 to 5,140 s each on 4 vCPUs (AMD EPYC, Intel Xeon).", "r²SCAN relaxation, 128 runs (164 atoms): 130 to 1,020 s each on 16 vCPUs (AMD EPYC, Intel Xeon).", "HSE06 single point, 4 runs (164 atoms): 425 to 596 s each on 16 vCPUs (AMD EPYC)."]}